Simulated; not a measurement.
{"formula": "B8S16", "space_group": "P2_1/c", "property": "orbital make-up of the electronic states", "method": {"name": "r²SCAN+rVV10, with Löwdin's projections of the states", "program": "our DFT code", "known_error": "In our tests on 61 crystals, our DFT code and VASP agreed within 0.05 eV on a centre and 1 point on a share nine times in ten, but another choice of orbitals often changes a share by 10 to 60% of itself, and typically moves a centre by 0.1 eV, or by 0.3 for an early metal's d and 0.7 for a metal's p."}, "notes": ["Our DFT code projects the states on free atoms' orbitals, made orthogonal by Löwdin's method, and our own script averages over energy, so counts and shares are approximate.", "A shell's centre is the mean energy of the middle 80% of its filled states, over all its element's atoms, and its marks are the means around their 10% and 90% points. Its count includes its share of the bonds, so a formally empty shell has one too.", "Energies are from the valence-band top, and states are counted down to −17 eV. A shell may have gaps between its marks, so its centre is a mean and needn't be a level. Weight in a distant band can pull a mark far out, and the centre too.", "The shares of the highest filled and the lowest empty state are means over any states that are degenerate with them. Those within 0.3 eV can differ, since a flatter band nearby can outweigh that state.", "The rest of the states lies in shells that aren't named, such as most elements' outer s, or in no orbital, as between the atoms.", "The remaining notes are on the crystal's structure and ground state.", "A real form can lie above another if it is made at high pressure or temperature. DFT can also misrank two forms, as r²SCAN puts rutile above anatase, and hcp Co above bcc.", "In a crystal of molecules, the gap in r²SCAN+rVV10 was typically 35 to 45% narrower than by G₀W₀ in our tests."], "structure": {"cell": {"a": 12.084, "b": 3.987, "c": 21.712, "beta": 107.67}, "sites": [["B", "4e", 0.0876, 0.1184, 0.3644], ["B", "4e", 0.1716, 0.6436, 0.1615], ["B", "4e", 0.2779, 0.1888, 0.9636], ["B", "4e", 0.3159, 0.6227, 0.595], ["S", "4e", 0.0535, 0.5144, 0.1915], ["S", "4e", 0.1214, 0.1965, 0.9439], ["S", "4e", 0.1625, 0.6703, 0.5843], ["S", "4e", 0.2028, 0.009, 0.3318], ["S", "4e", 0.3113, 0.5652, 0.2192], ["S", "4e", 0.3461, 0.1586, 0.406], ["S", "4e", 0.3837, 0.0538, 0.0384], ["S", "4e", 0.4203, 0.7591, 0.6692]], "relaxed_in": "r²SCAN+rVV10", "starting_structure": "a measured one from the Crystallography Open Database"}, "values": {"filled_shells": {"B 2p": {"electrons_per_atom": 2.3, "centre_eV": null, "lower_mark_eV": null, "upper_mark_eV": -1.9}, "S 3p": {"electrons_per_atom": 4.2, "centre_eV": -3.42, "lower_mark_eV": -7.6, "upper_mark_eV": -0.9}}, "shares_within_0.3_eV_of_the_valence_band_top_percent": {"S 3p": 95, "B 2p": 4, "the rest": 1}, "shares_within_0.3_eV_of_the_conduction_band_bottom_percent": {"S 3p": 56, "B 2p": 26, "the rest": 18}, "shares_of_the_highest_filled_state_percent": {"S 3p": 97, "B 2p": 2, "the rest": 1}, "shares_of_the_lowest_empty_state_percent": {"S 3p": 50, "B 2p": 34, "the rest": 16}}, "ground_state": {"method": "r²SCAN+rVV10", "program": "our DFT code", "energy_above_hull_meV_per_atom": 12, "magnetic_order": "none"}, "notes_on_the_results": {"notes": ["Part of B 2p lies far down, among the s bands, which pull its lower mark down to −14.1 eV, and can pull its centre too, which comes out at −6.35 eV, so neither is given as a value.", "The remaining notes are on the crystal's structure and ground state.", "The crystal lies 12 meV per atom above another structure of this formula, in space group P2_1/c too, whose strongest bonds, judged by their lengths, form chains."]}, "run_times": {"this_property": ["Our DFT code, r²SCAN+rVV10 single point with density of states (48 atoms, 63 k-points, 210-point k-mesh for the density of states): 4.0 min on 16 vCPUs (Intel Xeon)."]}}